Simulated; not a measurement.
{"material": "amorphous Ta₂O₅ on SiGe", "family": "amorphous insulators on silicon, germanium and other cubic channels", "design": {"channel": "SiGe", "host": "Ta", "guest": null, "share": 0.1, "nitrogen": 0}, "what": "one periodic stack of amorphous Ta₂O₅ and SiGe(001), with two interfaces", "formula": "Ta32Ge44O96Si44", "method": "A stack is periodic, with two abrupt interfaces on SiGe(001), and has no native oxide, interlayer, hydrogen or fixed charge. The insulator has just enough extra anions to take the electrons of the faces' cut bonds. The channel is an unstrained, ordered cell of eight atoms, and not a random alloy. The insulator was melted and quenched between the faces by the learned potential PET-MAD, with every mass set to 25 u, under restraints that keep the channel whole, its back bonds free of anions, the anions apart and the film unpolarised. Then r²SCAN relaxed it for up to about eight steps at one k-point, with the channel's inner planes held, and lined up the two sides by the potentials at their atoms. The insulator's edges are medians over 6 cells of the glass alone, which PET-MAD quenched and r²SCAN relaxed. They are from PBE0 with 1/ε∞ of exact exchange, in one snapshot of PET-MAD's zero-point and 300 K vibrations. The channel's edges are HSE06's at r²SCAN's lattice, with the valence edge raised as spin–orbit coupling raises r²SCAN's. The code is our DFT code, but for the channel's lattice and spin–orbit shift and the glass's ε∞, which are VASP's.", "check_against_measurements": {"summary": "This method failed its check, against internal photoemission from one group on 12 channels and photoemission from seven groups on silicon. Between channels, a change in the insulator's conduction edge over the channel's valence edge was 0.68 eV off (root mean square), where 0.5 was allowed and predicting no change gives 0.70. A change of insulator was 0.69 eV off for electrons, against 0.64, and 0.87 for holes, against 0.92. Without silica, both were about twice as far off as predicting no change. Against internal photoemission, the conduction edges of insulators other than silica lay 0.5 eV too low on silicon, on average, and 0.5 eV too high on germanium. Barriers for holes were 0.7 eV too high on average, and Al₂O₃'s and HfO₂'s on silicon 0.9 to 2.3 eV too high. Nine of the alloy channels weren't compared, SiGe among them. The channel's gap, which the barrier for electrons subtracts, is unchecked, as are the density, the permittivity and the bonds.", "properties": {}}, "caveats": ["The potential feels no long-range field, and it sets where the ions near the interface end up, and so the interface's dipole. Melting eight pairs again in r²SCAN moved their mean barriers by up to 0.7 eV, and the standard errors leave that out.", "A stack has a gap if r²SCAN gives it over 0.3 eV at its one k-point. The others are averaged in, and the mean is unsound if they are the majority.", "By our own rule, a cell is partly crystallised if its cations' strongest Bragg peak is over half a perfect crystal's. Glassy ones have 0.15 to 0.4 of it, and some lie between.", "The hybrid's gaps of these glasses can miss those of real films by about 2 eV either way. Silica's is 9.9 eV against a measured 8.9 (Afanas'ev and Stesmans, 2000)."], "this_stack": {"electron_barrier_ev": 0.836, "hole_barrier_ev": 3.963, "r2scan_gap_at_one_k_point_ev": 0.865}, "mean_of_all_stacks": {"electron_barrier_ev": 0.824, "hole_barrier_ev": 3.975, "percent_with_a_gap": 80.0}, "partly_crystallised": false, "strongest_bragg_peak_of_the_cations": 0.292, "mean_atom_of_the_channel_faces": {"bonds_to_insulator_anions": 2.125, "bonds_to_insulator_cations": 0.0, "bonds_along_the_face": 0.0, "share_with_under_four_bonds": 0.0}, "largest_force_left_ev_angstrom": 0.124, "quench_ps": 13.8, "structure_from_learned_potential": {"lattice_angstrom": [[11.106, 0.0, 0.0], [0.0, 11.106, 0.0], [0.0, 0.0, 32.333]], "sites_fractional": [["Si", 0.0245, 0.0272, 0.4267], ["Ge", 0.2365, 0.2313, 0.4252], ["Si", 0.9701, 0.4868, 0.4303], ["Ge", 0.2778, 0.7648, 0.4321], ["Si", 0.4749, 0.9874, 0.4429], ["Ge", 0.7719, 0.2764, 0.4218], ["Si", 0.5167, 0.5346, 0.4284], ["Ge", 0.7241, 0.7358, 0.4198], ["Si", 0.1188, 0.3833, 0.3891], ["Ge", 0.3868, 0.1147, 0.3873], ["Si", 0.1246, 0.873, 0.3898], ["Ge", 0.3843, 0.6346, 0.3834], ["Si", 0.6126, 0.3823, 0.3869], ["Ge", 0.8849, 0.1264, 0.3828], ["Si", 0.6041, 0.8858, 0.3853], ["Ge", 0.8774, 0.6218, 0.3834], ["Si", 0.0082, 0.256, 0.3428], ["Ge", 0.2478, 0.9977, 0.3447], ["Si", 0.0054, 0.7507, 0.3446], ["Ge", 0.2475, 0.5036, 0.3453], ["Si", 0.5019, 0.2483, 0.3444], ["Ge", 0.745, 0.9998, 0.3442], ["Si", 0.5063, 0.7543, 0.3406], ["Ge", 0.7434, 0.4991, 0.3426], ["Si", 0.1223, 0.125, 0.3006], ["Ge", 0.3778, 0.375, 0.3006], ["Si", 0.1223, 0.625, 0.3006], ["Ge", 0.3778, 0.875, 0.3006], ["Si", 0.6223, 0.125, 0.3006], ["Ge", 0.8778, 0.375, 0.3006], ["Si", 0.6223, 0.625, 0.3006], ["Ge", 0.8778, 0.875, 0.3006], ["Si", 0.0027, 0.0, 0.2576], ["Ge", 0.2472, 0.25, 0.2576], ["Si", 0.0027, 0.5, 0.2576], ["Ge", 0.2472, 0.75, 0.2576], ["Si", 0.5027, 0.0, 0.2576], ["Ge", 0.7472, 0.25, 0.2576], ["Si", 0.5027, 0.5, 0.2576], ["Ge", 0.7472, 0.75, 0.2576], ["Si", 0.1223, 0.375, 0.2147], ["Ge", 0.3778, 0.125, 0.2147], ["Si", 0.1223, 0.875, 0.2147], ["Ge", 0.3778, 0.625, 0.2147], ["Si", 0.6223, 0.375, 0.2147], ["Ge", 0.8778, 0.125, 0.2147], ["Si", 0.6223, 0.875, 0.2147], ["Ge", 0.8778, 0.625, 0.2147], ["Si", 0.0027, 0.25, 0.1717], ["Ge", 0.2472, 0.0, 0.1717], ["Si", 0.0027, 0.75, 0.1717], ["Ge", 0.2472, 0.5, 0.1717], ["Si", 0.5027, 0.25, 0.1717], ["Ge", 0.7472, 0.0, 0.1717], ["Si", 0.5027, 0.75, 0.1717], ["Ge", 0.7472, 0.5, 0.1717], ["Si", 0.1223, 0.125, 0.1288], ["Ge", 0.3778, 0.375, 0.1288], ["Si", 0.1223, 0.625, 0.1288], ["Ge", 0.3778, 0.875, 0.1288], ["Si", 0.6223, 0.125, 0.1288], ["Ge", 0.8778, 0.375, 0.1288], ["Si", 0.6223, 0.625, 0.1288], ["Ge", 0.8778, 0.875, 0.1288], ["Si", 0.9983, 0.0022, 0.0863], ["Ge", 0.2427, 0.2527, 0.0836], ["Si", 0.9992, 0.4993, 0.0866], ["Ge", 0.2474, 0.751, 0.0833], ["Si", 0.4938, 0.0097, 0.0874], ["Ge", 0.7508, 0.246, 0.0859], ["Si", 0.4976, 0.5048, 0.0852], ["Ge", 0.7471, 0.7479, 0.0858], ["Si", 0.108, 0.3743, 0.0414], ["Ge", 0.3762, 0.1318, 0.0406], ["Si", 0.1035, 0.8704, 0.0426], ["Ge", 0.3894, 0.6351, 0.0378], ["Si", 0.6112, 0.3678, 0.0469], ["Ge", 0.898, 0.1412, 0.0415], ["Si", 0.6202, 0.8877, 0.0493], ["Ge", 0.8677, 0.6095, 0.0425], ["Si", 0.9726, 0.3156, 0.985], ["Ge", 0.2476, 0.9885, 0.0046], ["Si", 0.0005, 0.7211, 0.0004], ["Ge", 0.2227, 0.5268, 0.0036], ["Si", 0.5296, 0.2305, 0.9988], ["Ge", 0.7372, 0.025, 0.0074], ["Si", 0.5346, 0.7658, 0.9992], ["Ge", 0.7379, 0.4672, 0.9984], ["O", 0.222, 0.1065, 0.663], ["O", 0.7234, 0.2932, 0.884], ["O", 0.1203, 0.6466, 0.9885], ["O", 0.4489, 0.2785, 0.8792], ["O", 0.6118, 0.9645, 0.464], ["O", 0.513, 0.7239, 0.8427], ["O", 0.9766, 0.3959, 0.8721], ["O", 0.1001, 0.9133, 0.6865], ["O", 0.2896, 0.771, 0.648], ["O", 0.5781, 0.8941, 0.7025], ["O", 0.1961, 0.0599, 0.9579], ["O", 0.352, 0.8815, 0.9828], ["Ta", 0.2866, 0.9868, 0.8292], ["O", 0.9985, 0.7323, 0.7483], ["O", 0.6676, 0.6909, 0.9897], ["O", 0.7734, 0.0118, 0.5242], ["O", 0.1327, 0.9159, 0.8454], ["O", 0.9537, 0.7869, 0.8593], ["Ta", 0.6437, 0.0973, 0.5013], ["O", 0.5716, 0.5287, 0.7534], ["O", 0.7654, 0.1407, 0.7756], ["Ta", 0.5199, 0.9531, 0.7553], ["O", 0.302, 0.1402, 0.5577], ["O", 0.0776, 0.604, 0.8944], ["O", 0.7601, 0.9294, 0.8551], ["O", 0.427, 0.978, 0.6318], ["O", 0.5711, 0.2512, 0.681], ["Ta", 0.0874, 0.6241, 0.5191], ["Ta", 0.6842, 0.2143, 0.7287], ["Ta", 0.1196, 0.761, 0.8757], ["O", 0.1826, 0.4721, 0.5074], ["O", 0.3577, 0.9445, 0.7127], ["O", 0.1635, 0.2817, 0.902], ["O", 0.9425, 0.9811, 0.7965], ["Ta", 0.8746, 0.6931, 0.5943], ["Ta", 0.0883, 0.1113, 0.9178], ["O", 0.3819, 0.9259, 0.8786], ["Ta", 0.8753, 0.8744, 0.5045], ["O", 0.0375, 0.1216, 0.7314], ["O", 0.6413, 0.8824, 0.7868], ["Ta", 0.4455, 0.8334, 0.6721], ["O", 0.2799, 0.4549, 0.8709], ["O", 0.2493, 0.4755, 0.9524], ["O", 0.8455, 0.9093, 0.7197], ["O", 0.1977, 0.9844, 0.7755], ["Ta", 0.3323, 0.5417, 0.5162], ["O", 0.6278, 0.6218, 0.4412], ["O", 0.2938, 0.2651, 0.4753], ["Ta", 0.9238, 0.9564, 0.8546], ["O", 0.2492, 0.7004, 0.8454], ["Ta", 0.0629, 0.5766, 0.7339], ["O", 0.2314, 0.6449, 0.5521], ["O", 0.4353, 0.5059, 0.4686], ["O", 0.5057, 0.3, 0.9558], ["Ta", 0.3107, 0.0865, 0.6164], ["O", 0.9399, 0.1402, 0.8663], ["Ta", 0.3899, 0.5891, 0.8575], ["O", 0.9701, 0.5843, 0.5599], ["Ta", 0.8742, 0.2972, 0.8468], ["O", 0.8743, 0.3831, 0.4437], ["O", 0.6239, 0.1241, 0.988], ["Ta", 0.7522, 0.5125, 0.7704], ["O", 0.3713, 0.2554, 0.6258], ["O", 0.5578, 0.1927, 0.5406], ["O", 0.5303, 0.4967, 0.8758], ["Ta", 0.4087, 0.5617, 0.7432], ["O", 0.7668, 0.4008, 0.814], ["O", 0.0215, 0.7878, 0.5125], ["Ta", 0.295, 0.2629, 0.8581], ["Ta", 0.1144, 0.2722, 0.7642], ["O", 0.2306, 0.6012, 0.739], ["Ta", 0.7467, 0.7798, 0.9467], ["O", 0.8226, 0.8092, 0.5591], ["O", 0.3852, 0.6687, 0.9125], ["O", 0.5407, 0.819, 0.9501], ["O", 0.4052, 0.9076, 0.7945], ["O", 0.7146, 0.7313, 0.8935], ["Ta", 0.5627, 0.6113, 0.5982], ["O", 0.7141, 0.2126, 0.4692], ["O", 0.725, 0.5932, 0.5875], ["O", 0.3836, 0.5485, 0.8003], ["O", 0.7593, 0.6506, 0.7256], ["Ta", 0.8873, 0.0508, 0.7475], ["O", 0.4611, 0.0994, 0.4804], ["O", 0.9692, 0.2636, 0.7956], ["O", 0.8265, 0.744, 0.6474], ["O", 0.7903, 0.7822, 0.4689], ["O", 0.9987, 0.616, 0.6826], ["O", 0.0134, 0.4281, 0.9551], ["Ta", 0.1262, 0.4524, 0.9124], ["O", 0.5447, 0.1168, 0.7494], ["O", 0.4389, 0.6986, 0.7092], ["O", 0.1245, 0.1235, 0.4411], ["O", 0.2177, 0.103, 0.8737], ["O", 0.1974, 0.8194, 0.9234], ["Ta", 0.2038, 0.0334, 0.7211], ["O", 0.992, 0.1993, 0.955], ["Ta", 0.391, 0.2288, 0.5209], ["O", 0.2467, 0.6766, 0.4765], ["O", 0.676, 0.47, 0.9466], ["O", 0.9103, 0.7438, 0.9599], ["O", 0.7327, 0.372, 0.7324], ["O", 0.7583, 0.9421, 0.9586], ["Ta", 0.4545, 0.3499, 0.6623], ["O", 0.378, 0.4232, 0.7069], ["O", 0.2094, 0.3218, 0.8089], ["O", 0.9992, 0.9695, 0.9109], ["Ta", 0.1476, 0.848, 0.636], ["O", 0.0059, 0.5695, 0.4691], ["O", 0.9219, 0.5162, 0.7639], ["Ta", 0.5898, 0.3686, 0.908], ["O", 0.9509, 0.9828, 0.4673], ["O", 0.7985, 0.1369, 0.6985], ["Ta", 0.3716, 0.8301, 0.9254], ["O", 0.518, 0.4765, 0.6304], ["O", 0.8308, 0.3351, 0.992], ["Ta", 0.6678, 0.7772, 0.8362], ["O", 0.2501, 0.1898, 0.7374], ["O", 0.0973, 0.3988, 0.7292], ["O", 0.5358, 0.7503, 0.6277], ["O", 0.1903, 0.9668, 0.5984], ["O", 0.3893, 0.388, 0.5405], ["O", 0.4756, 0.6155, 0.5509], ["O", 0.0329, 0.7597, 0.6086], ["Ta", 0.8768, 0.7445, 0.7055], ["O", 0.3774, 0.8821, 0.4517], ["O", 0.738, 0.6521, 0.8089], ["O", 0.3538, 0.1402, 0.8189]]}, "structure_after_r2scan": {"lattice_angstrom": [[11.106, 0.0, 0.0], [0.0, 11.106, 0.0], [0.0, 0.0, 32.333]], "sites_fractional": [["Si", 0.0213, 0.0297, 0.4265], ["Ge", 0.2335, 0.2316, 0.427], ["Si", 0.9722, 0.4855, 0.4291], ["Ge", 0.2765, 0.7815, 0.4283], ["Si", 0.4829, 0.9867, 0.437], ["Ge", 0.7713, 0.2798, 0.4237], ["Si", 0.5195, 0.5344, 0.4293], ["Ge", 0.7253, 0.7362, 0.4214], ["Si", 0.1191, 0.3808, 0.3894], ["Ge", 0.3865, 0.1232, 0.3886], ["Si", 0.1227, 0.8802, 0.3878], ["Ge", 0.3804, 0.6338, 0.3855], ["Si", 0.6149, 0.3831, 0.3877], ["Ge", 0.8789, 0.1285, 0.384], ["Si", 0.6044, 0.8802, 0.3847], ["Ge", 0.8787, 0.6254, 0.3844], ["Si", 0.0059, 0.2541, 0.343], ["Ge", 0.2505, 0.0026, 0.3441], ["Si", 0.0054, 0.7521, 0.3437], ["Ge", 0.2473, 0.5018, 0.3452], ["Si", 0.5031, 0.2508, 0.3442], ["Ge", 0.7439, 0.998, 0.344], ["Si", 0.5033, 0.7497, 0.3407], ["Ge", 0.7449, 0.5009, 0.3428], ["Si", 0.1223, 0.125, 0.3006], ["Ge", 0.3778, 0.375, 0.3006], ["Si", 0.1223, 0.625, 0.3006], ["Ge", 0.3778, 0.875, 0.3006], ["Si", 0.6223, 0.125, 0.3006], ["Ge", 0.8778, 0.375, 0.3006], ["Si", 0.6223, 0.625, 0.3006], ["Ge", 0.8778, 0.875, 0.3006], ["Si", 0.0027, 0.0, 0.2576], ["Ge", 0.2472, 0.25, 0.2576], ["Si", 0.0027, 0.5, 0.2576], ["Ge", 0.2472, 0.75, 0.2576], ["Si", 0.5027, 0.0, 0.2576], ["Ge", 0.7472, 0.25, 0.2576], ["Si", 0.5027, 0.5, 0.2576], ["Ge", 0.7472, 0.75, 0.2576], ["Si", 0.1223, 0.375, 0.2147], ["Ge", 0.3778, 0.125, 0.2147], ["Si", 0.1223, 0.875, 0.2147], ["Ge", 0.3778, 0.625, 0.2147], ["Si", 0.6223, 0.375, 0.2147], ["Ge", 0.8778, 0.125, 0.2147], ["Si", 0.6223, 0.875, 0.2147], ["Ge", 0.8778, 0.625, 0.2147], ["Si", 0.0027, 0.25, 0.1717], ["Ge", 0.2472, 0.0, 0.1717], ["Si", 0.0027, 0.75, 0.1717], ["Ge", 0.2472, 0.5, 0.1717], ["Si", 0.5027, 0.25, 0.1717], ["Ge", 0.7472, 0.0, 0.1717], ["Si", 0.5027, 0.75, 0.1717], ["Ge", 0.7472, 0.5, 0.1717], ["Si", 0.1223, 0.125, 0.1288], ["Ge", 0.3778, 0.375, 0.1288], ["Si", 0.1223, 0.625, 0.1288], ["Ge", 0.3778, 0.875, 0.1288], ["Si", 0.6223, 0.125, 0.1288], ["Ge", 0.8778, 0.375, 0.1288], ["Si", 0.6223, 0.625, 0.1288], ["Ge", 0.8778, 0.875, 0.1288], ["Si", 0.9999, 0.0003, 0.0864], ["Ge", 0.2464, 0.2494, 0.0838], ["Si", 0.003, 0.4959, 0.0869], ["Ge", 0.2498, 0.75, 0.0834], ["Si", 0.4956, 0.008, 0.0873], ["Ge", 0.7541, 0.2432, 0.0861], ["Si", 0.4998, 0.5024, 0.0854], ["Ge", 0.7497, 0.7452, 0.0868], ["Si", 0.1155, 0.3727, 0.0415], ["Ge", 0.3793, 0.1293, 0.039], ["Si", 0.1065, 0.8692, 0.0426], ["Ge", 0.3926, 0.6334, 0.0377], ["Si", 0.617, 0.3667, 0.0473], ["Ge", 0.9026, 0.1387, 0.0408], ["Si", 0.6246, 0.885, 0.0501], ["Ge", 0.8713, 0.6076, 0.0438], ["Si", 0.9842, 0.3041, 0.9871], ["Ge", 0.2531, 0.981, 0.004], ["Si", 0.0053, 0.7174, 0.0024], ["Ge", 0.2277, 0.5257, 0.0045], ["Si", 0.5379, 0.2284, 0.9999], ["Ge", 0.7422, 0.0197, 0.0087], ["Si", 0.5433, 0.7578, 0.0016], ["Ge", 0.7497, 0.4614, 0.9998], ["O", 0.2251, 0.0979, 0.6624], ["O", 0.7453, 0.2886, 0.8808], ["O", 0.1211, 0.64, 0.9884], ["O", 0.4676, 0.2667, 0.8806], ["O", 0.6238, 0.9825, 0.4571], ["O", 0.5374, 0.7081, 0.8408], ["O", 0.0006, 0.3727, 0.8692], ["O", 0.1224, 0.8916, 0.6914], ["O", 0.3285, 0.74, 0.6563], ["O", 0.6071, 0.903, 0.6982], ["O", 0.2104, 0.0463, 0.9548], ["O", 0.3528, 0.8691, 0.9826], ["Ta", 0.3062, 0.98, 0.8285], ["O", 0.0388, 0.7285, 0.7532], ["O", 0.6741, 0.6815, 0.9918], ["O", 0.7666, 0.0047, 0.5253], ["O", 0.1566, 0.8998, 0.8448], ["O", 0.9706, 0.7753, 0.8565], ["Ta", 0.6459, 0.0972, 0.5007], ["O", 0.6152, 0.5536, 0.7507], ["O", 0.7865, 0.1609, 0.7876], ["Ta", 0.5416, 0.9233, 0.755], ["O", 0.2981, 0.1137, 0.5614], ["O", 0.0894, 0.5869, 0.8904], ["O", 0.7754, 0.919, 0.8557], ["O", 0.4524, 0.9628, 0.6317], ["O", 0.5791, 0.2347, 0.691], ["Ta", 0.1134, 0.633, 0.5108], ["Ta", 0.6927, 0.2083, 0.7389], ["Ta", 0.1376, 0.7414, 0.871], ["O", 0.2052, 0.4738, 0.4981], ["O", 0.3777, 0.9424, 0.7115], ["O", 0.1899, 0.2726, 0.9051], ["O", 0.9652, 0.981, 0.7993], ["Ta", 0.9137, 0.6926, 0.5935], ["Ta", 0.1007, 0.1041, 0.9164], ["O", 0.3942, 0.9187, 0.8801], ["Ta", 0.8801, 0.875, 0.5048], ["O", 0.0676, 0.1238, 0.7278], ["O", 0.6645, 0.858, 0.7862], ["Ta", 0.4797, 0.8296, 0.6701], ["O", 0.3011, 0.444, 0.8704], ["O", 0.2583, 0.4759, 0.9528], ["O", 0.8878, 0.9304, 0.7266], ["O", 0.2163, 0.993, 0.7758], ["Ta", 0.3514, 0.5112, 0.521], ["O", 0.629, 0.6223, 0.4426], ["O", 0.2918, 0.253, 0.4786], ["Ta", 0.9393, 0.9445, 0.8561], ["O", 0.268, 0.6775, 0.8413], ["Ta", 0.1105, 0.5834, 0.7332], ["O", 0.2579, 0.629, 0.5492], ["O", 0.4502, 0.5004, 0.4723], ["O", 0.5201, 0.297, 0.9561], ["Ta", 0.3206, 0.0629, 0.6181], ["O", 0.959, 0.1296, 0.8659], ["Ta", 0.4103, 0.5761, 0.8567], ["O", 0.991, 0.5916, 0.5538], ["Ta", 0.8889, 0.2847, 0.8439], ["O", 0.8751, 0.386, 0.4448], ["O", 0.6314, 0.1213, 0.9892], ["Ta", 0.7911, 0.5192, 0.7665], ["O", 0.3908, 0.2327, 0.6317], ["O", 0.5527, 0.1811, 0.5424], ["O", 0.5492, 0.4841, 0.8769], ["Ta", 0.4502, 0.5748, 0.7446], ["O", 0.8154, 0.4093, 0.8112], ["O", 0.0262, 0.7894, 0.5086], ["Ta", 0.3146, 0.2548, 0.8592], ["Ta", 0.1528, 0.268, 0.7599], ["O", 0.2703, 0.6114, 0.7457], ["Ta", 0.7502, 0.7752, 0.9488], ["O", 0.8546, 0.8169, 0.5634], ["O", 0.407, 0.6607, 0.9101], ["O", 0.5485, 0.8113, 0.9526], ["O", 0.422, 0.895, 0.7952], ["O", 0.7279, 0.7227, 0.8954], ["Ta", 0.601, 0.5831, 0.602], ["O", 0.7159, 0.2223, 0.4728], ["O", 0.7654, 0.5902, 0.5946], ["O", 0.4267, 0.5271, 0.7995], ["O", 0.8124, 0.6729, 0.7271], ["Ta", 0.9216, 0.0826, 0.7563], ["O", 0.4617, 0.0873, 0.4824], ["O", 0.9974, 0.2345, 0.789], ["O", 0.8961, 0.7558, 0.6504], ["O", 0.7874, 0.7811, 0.4719], ["O", 0.088, 0.6484, 0.6807], ["O", 0.0248, 0.4141, 0.954], ["Ta", 0.1394, 0.4402, 0.9132], ["O", 0.5711, 0.0871, 0.7576], ["O", 0.4755, 0.7363, 0.7248], ["O", 0.124, 0.1214, 0.4423], ["O", 0.2249, 0.0978, 0.8704], ["O", 0.2087, 0.7949, 0.9202], ["Ta", 0.2275, 0.0232, 0.7192], ["O", 0.0099, 0.1893, 0.9559], ["Ta", 0.387, 0.2022, 0.5229], ["O", 0.2286, 0.7073, 0.4736], ["O", 0.6934, 0.4622, 0.9464], ["O", 0.9134, 0.7402, 0.9624], ["O", 0.7357, 0.3692, 0.7381], ["O", 0.7637, 0.938, 0.9592], ["Ta", 0.477, 0.3347, 0.6649], ["O", 0.4187, 0.4473, 0.7041], ["O", 0.2317, 0.3111, 0.8083], ["O", 0.0128, 0.9588, 0.9111], ["Ta", 0.1729, 0.7934, 0.646], ["O", 0.0145, 0.5671, 0.4675], ["O", 0.9559, 0.5095, 0.753], ["Ta", 0.6103, 0.3593, 0.9088], ["O", 0.9468, 0.9874, 0.4674], ["O", 0.8135, 0.1413, 0.7094], ["Ta", 0.3805, 0.82, 0.9259], ["O", 0.5665, 0.4382, 0.6304], ["O", 0.8418, 0.3313, 0.991], ["Ta", 0.6927, 0.7614, 0.8369], ["O", 0.2837, 0.1858, 0.734], ["O", 0.1454, 0.4045, 0.7284], ["O", 0.5641, 0.7164, 0.635], ["O", 0.223, 0.9225, 0.6114], ["O", 0.3834, 0.3617, 0.5469], ["O", 0.5098, 0.5832, 0.556], ["O", 0.0816, 0.7345, 0.603], ["Ta", 0.9278, 0.7757, 0.7094], ["O", 0.3829, 0.886, 0.4504], ["O", 0.774, 0.6409, 0.8105], ["O", 0.379, 0.1319, 0.821]]}, "definitions": "The barrier for holes is the channel's valence edge less the insulator's, and that for electrons is the insulator's conduction edge less the channel's. By our own rule, the glass's valence edge passes over one filled level for every 20 anions, which in oxides usually puts it 0.2 to 0.7 eV under the highest, and with nitrogen can put it further. Its conduction edge passes over up to as many empty levels that are spread over fewer than ten atoms.", "run_times": ["r²SCAN and HSE06 on the channel's crystal in our DFT code (8 atoms): 40 s on 16 vCPUs (AMD EPYC).", "melt, quench and vibrations of the glass with PET-MAD, 6 runs (98 atoms): 900 to 1,981 s each on 4 vCPUs (AMD EPYC, Intel Xeon).", "r²SCAN relaxation of the glass in our DFT code, 6 runs (98 atoms): 135 to 507 s each on 16 vCPUs (AMD EPYC, Intel Xeon).", "levels of the glass in our DFT code, once with HSE06 and twice with dielectric-dependent PBE0, 6 runs (98 atoms): 205 to 414 s each on 16 vCPUs (AMD EPYC).", "melt and quench of the insulator on the channel with PET-MAD, 10 runs (216 atoms): 1,024 to 3,684 s each on 16 vCPUs (AMD EPYC).", "r²SCAN relaxation of the stack in our DFT code, 10 runs (216 atoms): 202 to 468 s each on 16 vCPUs (AMD EPYC, Intel Xeon)."]}